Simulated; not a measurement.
{"fragment": "Ni(CO)4", "formula": "NiC4O4", "covered_by": "CO*, 8 in the cell, or 6.9 a nm²", "face": "NiSi(111)", "about": "Part of a network of reactions for the thermal atomic layer deposition of NiSi on itself. The slab was cut from the crystal at rev-vdW-DF2's lattice (a = 5.156, b = 3.364, c = 5.600 Å), and is 8.2 Å thick, with its lowest 57% of atoms held and Ni and Si outermost. In rev-vdW-DF2 it had the lowest surface energy, by only 1 to 3%, of 39 endings of 9 low-index faces that aren't polar, each in its smallest cell, at chemical potentials midway between those of the film's equilibria with its two neighbouring solids. In rev-vdW-DF2's tests of this slab with Cl, CO and an adatom, a finer k-mesh than the energies' moved an energy of adsorption by up to 0.01 eV (0.8%), a wider cell (where the site was the same) by 0.009 eV (0.7%), and more held layers by 0.03 eV (2.3%), where the percentages are of those energies' mean size.", "method": "Plane-wave PAW DFT in our DFT code. rev-vdW-DF2 made the structures and vibrations, from starts that learned potentials proposed, and r²SCAN+rVV10, optB88-vdW and RPBE are single points on those structures. optB88-vdW is close kin to rev-vdW-DF2, so their agreement shows little. RPBE has no dispersion, so it binds large fragments too weakly, to the slab and to each other. A star marks what is adsorbed. Energies are electronic, with no zero-point energy unless they say so. PET-MAD ran with D3 dispersion. The slab is Ni42Si48, with its lowest 51 atoms held, in a cell of 1.16 nm² by 27.5 Å, with a dipole correction. Its k-mesh is 2×2 shifted for structures and 3×3 shifted for energies, which are extrapolated from a Gaussian smearing of 0.2 eV. Each energy had a search for lower electronic states. rev-vdW-DF2's also tested for a magnet, and the other methods have spin only where it found one. In a bond or a structure the slab's atoms are marked (s) and the layer's (l), and z is from the slab's highest atom under the layer alone. Atoms count as bonded within 1.22 times the sum of their covalent radii plus 0.1 Å, and hollows of different stacking aren't told apart. Wavenumbers are with the slab held still, so by the reduced mass the stretch of a bond to one of its atoms is too low, by up to about half where that atom is much the lighter. The layer is held still too, so the stretch of a heavy atom's bond to one of its light atoms can be several times too low. The layer's copies are spectators, and whatever the equation names is added to them. Every structure has that same count, which stay whole on the slab but are arranged anew, and its energy is taken against the layer alone, as its own search arranged it, which needn't be the lowest way. What is added can squeeze the spectators into the rest of a small cell, which can cost more than on a wide face at this coverage. Only a metal atom that is added, bare or in a complex, may bond to spectators, and not if one of its ligands is their like. Any other bond to one counts as another species, and so as another step. Whether such a layer would form, or last at a process's temperature, isn't tested here.", "the_layer_alone_in_rev-vdW-DF2": {"copies_by_their_bonds": {"C to 1 Ni": 4, "C to 2 Si": 2, "C to 1 Ni and 3 Si; O to 1 Si": 2}, "it_rebuilds_the_face": "It moves atoms of the slab by up to about 0.9 Å."}, "known_errors": ["Against 9 binding energies of H, O and small molecules on Ru, Rh and Ir, derived from measurements, the mean absolute error was 0.33 eV (29% of the mean size) in rev-vdW-DF2, 0.49 (43%) in r²SCAN+rVV10, 0.33 (29%) in optB88-vdW and 0.29 (25%) in RPBE. In rev-vdW-DF2, all of them were too strong. RPBE's error is mostly that of NH₃ and two alkanes, which it binds too weakly or not at all. In rev-vdW-DF2, 7 differences between them of over 0.2 eV (0.61 on average) were 25% off, and 100% had the right sign. So rev-vdW-DF2 missed our pass mark (0.2 eV and 25%, with differences under 50% off and 85% right in sign). Trends between faces are barely tested. No measured case had a halogen, a precursor or a large ligand, or was on Mo or a compound.", "In all 26 whole reactions that were checked against tabulated enthalpies (of metal halides, carbonyls and RuO₄), all four methods put the way from the gaseous precursor to the film too far uphill, by a mean 1.6 to 1.9 eV a molecule (47% to 57% of the mean size). Their spread doesn't show this error, and how it's shared among the steps is unknown.", "That check is of clean faces. Among spectators only two values were checked, water's binding among O on Ru and CO's barrier to burning among O on Rh (with 0.44 of a layer, against the measured 0.5), and the mean absolute error was 0.18 eV (20% of the mean size) in rev-vdW-DF2, 0.33 (37%) in r²SCAN+rVV10, 0.18 (21%) in optB88-vdW and 0.27 (30%) in RPBE. These are too few for a pass.", "A lower arrangement may exist. A fragment that is no step's reactant has seldom had such a start.", "Of 161 random states and tops on covered faces, a search twice as long from another seed found one lower by over 0.1 eV for 29 (18%), by 1.12 eV at most, and only a higher one for 25. It found one for 1 of the 2 that had none.", "In 14 random cases with no spin in the narrower cells, VASP's r²SCAN+rVV10 gave the saddles' heights over their two ends within 0.008 eV of this program's on average (1.0% of their mean size), and 0.04 eV at worst."], "search": "The learned potential PET-MAD relaxed 112 starts, and then 64 changes to the lowest. The starts brought the free molecule down onto the layer or into a hole in it, or took its poses from the clean face, so a lower form may lie behind a barrier. Some were set aside, as it broke up (8 starts); two spectators came within bonding distance (1 start). Another learned potential relaxed the lowest again. DFT relaxed 3 of the proposed structures.", "reaction": "Ni(CO)4(g) → Ni(CO)4*", "its_energy_eV": {"covered": {"rev-vdW-DF2": -0.43, "r²SCAN+rVV10": -0.52, "optB88-vdW": -0.63, "RPBE": 0.4, "range": "1.03 eV, 208% of their mean size (0.20 eV without RPBE)", "signs": "differ, but only by RPBE's"}, "clean": {"rev-vdW-DF2": -1.15, "r²SCAN+rVV10": -1.47, "optB88-vdW": -1.08, "RPBE": 0.5}}, "rise_from_the_clean_face_eV": {"rev-vdW-DF2": 0.72, "r²SCAN+rVV10": 0.95, "optB88-vdW": 0.45, "RPBE": -0.1, "range": "1.05 eV, 189% of their mean size (0.50 eV without RPBE)", "signs": "differ, but only by RPBE's"}, "entrance": "PET-MAD pressed the molecule through the layer onto the slab and lifted it off in several ways, and DFT relaxed only the highest point of the lowest one or two, with the height of its centre held and springs that keep its bonds from stretching far, which can raise it. A point whose layer then moved by over 0.8 Å is passed over, so the easiest way in may be lower. It lay 5.2 Å from the slab, and at -0.20 eV against the free molecule in rev-vdW-DF2. So no clear barrier over the gas was seen, but the potential may hide one further in.", "in_rev-vdW-DF2": {"bonded": "it lies clear of the slab", "bonded_on_the_clean_face": "Ni to 1 Ni and 2 Si; C to 1 Ni; C to 1 Ni and 2 Si; O to 1 Si", "bonds_to_the_slab_Å": "none, and the nearest contact is 3.32 Å", "own_bonds_Å": {"Ni1–C2": 1.81, "C2–O3": 1.15, "Ni1–C4": 1.79, "C4–O5": 1.15, "Ni1–C6": 1.82, "C6–O7": 1.14, "Ni1–C8": 1.81, "C8–O9": 1.15}, "bader_charge_e": -0.01, "bader_charges_e": {"Ni1": 0.59, "C2": 0.97, "O3": -1.1, "C4": 0.95, "O5": -1.14, "C6": 0.98, "O7": -1.1, "C8": 0.96, "O9": -1.12}, "work_function_eV": {"the_layer_alone": 5.55, "with_it": 5.35}, "wavenumbers_cm-1": "16 27 32 35 44 54 75 78 85 86 105 277 284 287 400 450 455 457 467 470 476 478 505 2003 2027 2049 2103", "to_the_nearest_spectators_Å": ["O9–O(l) 2.94", "O5–C(l) 3.00", "O5–O(l) 3.12"], "structure_Å": "Ni1 0.00 0.00 4.25; C2 0.23 0.46 5.99; O3 0.39 0.76 7.09; C4 1.10 0.95 3.20; O5 1.72 1.61 2.49; C6 0.31 -1.79 4.11; O7 0.54 -2.91 4.06; C8 -1.64 0.50 3.69; O9 -2.63 0.92 3.28; O(l) -5.00 -0.53 2.32; C(l) 4.54 0.98 1.71; O(l) 3.05 4.07 1.09"}, "notes": ["Ni(CO)4* is bound differently on the clean face (Ni to 1 Ni and 2 Si; C to 1 Ni; C to 1 Ni and 2 Si; O to 1 Si), so the two faces' values are of unlike states."], "doubts": ["Some of these results are doubtful; see the notes after them."], "notes_on_the_results": {"doubts": ["Ni(CO)4*, with the layer, moves an atom of the slab by about 0.88 Å, so it doesn't simply lie on the face as that was cut.", "In rev-vdW-DF2 2 of 5 starts of Ni(CO)4* on the clean face didn't stay as they were. The lowest of those became Ni(CO)3* + CO*, 0.41 eV below the given state, which may be short-lived."]}, "run_times": ["a search for a fragment's layers with the learned potential PET-MAD (132 atoms): 4,384 s on 16 vCPUs (AMD EPYC).", "anneals by molecular dynamics, and relaxations with a learned potential, and not DFT (106 atoms): 77 s on one shared H100.", "relaxations with a learned potential, and not DFT, 2 runs (106 to 115 atoms): 1 to 3 s each on one shared H100.", "rev-vdW-DF2 relaxation of a slab in our DFT code, 7 runs (106 to 115 atoms): 84 to 491 s each on 16 vCPUs (AMD EPYC, Intel Xeon).", "rev-vdW-DF2 single point on a slab in our DFT code, with a search for lower electronic states, 7 runs (106 to 115 atoms): 31 to 723 s each on 16 vCPUs (AMD EPYC, Intel Xeon).", "a search for a fragment's poses with the learned potential PET-MAD (99 atoms): 2,211 s on 16 vCPUs (Intel Xeon).", "a search for a fragment's poses among spectators with the learned potential PET-MAD (115 atoms): 1,969 s on 16 vCPUs (Intel Xeon).", "r²SCAN+rVV10 single point on a slab in our DFT code, with a search for lower electronic states, 4 runs (106 to 115 atoms): 183 to 483 s each on 16 vCPUs (AMD EPYC, Intel Xeon).", "optB88-vdW single point on a slab in our DFT code, with a search for lower electronic states, 4 runs (106 to 115 atoms): 61 to 130 s each on 16 vCPUs (AMD EPYC, Intel Xeon).", "RPBE single point on a slab in our DFT code, with a search for lower electronic states, 4 runs (106 to 115 atoms): 87 to 125 s each on 16 vCPUs (Intel Xeon).", "rev-vdW-DF2 force constants of an adsorbate by finite differences in our DFT code, 2 runs (115 atoms): 594 to 617 s each on 16 vCPUs (AMD EPYC, Intel Xeon).", "rev-vdW-DF2 relaxation with a molecule's height held in our DFT code, with the learned potential PET-MAD choosing the steps, 2 runs (115 atoms): 456 to 516 s each on 16 vCPUs (Intel Xeon)."]}